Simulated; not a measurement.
{"formula": "MgIn2N2", "space_group": "R-3m", "property": "band gap", "method": {"name": "HSE06, without phonons or spin–orbit coupling, but for the values that name the coupling", "program": "dft", "known_error": "In our tests on 150 semiconductors to which it gave 1 to 4 eV, HSE06 missed the measured gap by 0.3 eV on average, and was up to about 1 eV too narrow in ionic ones."}, "notes": ["HSE06's band edges were sought on its k-mesh, at points where the ground state's bands lie at or near their edges, and where its own levels pointed to a narrower gap. So a place that symmetry doesn't fix is usually taken from those bands, and is only rough.", "Coordinates of k are in the reciprocal axes of the conventional cell."], "structure": {"cell": {"a": 3.305, "c": 23.084}, "sites": [["Mg", "3a", 0, 0, 0], ["In", "6c", 0, 0, 0.4391], ["N", "6c", 0, 0, 0.2769]], "relaxed_in": "r²SCAN", "starting_structure": "a calculated one from the Alexandria database"}, "values": {"band_gap_eV": 1.05, "gap_type": "indirect", "valence_top_at": "near k = (0.07, 0.07, 1.5)", "conduction_bottom_at": "zone-boundary point k = (0, 0, 1.5)", "least_direct_gap_eV": 1.12, "least_direct_gap_at": "zone-boundary point k = (0, 0, 1.5)", "band_gap_with_spin_orbit_eV": 1.05}, "ground_state": {"method": "r²SCAN", "program": "dft", "energy_above_hull_meV_per_atom": 12, "band_gap_eV": 0.58, "magnetic_order": "none"}, "notes_on_the_results": {"notes": ["At their nearest, the two edges' k-points lie 0.27 Å⁻¹ apart.", "Spin–orbit coupling doesn't change the gap in r²SCAN on this structure, and so is taken not to change HSE06's."]}, "run_times": {"this_property": ["HSE06 single point with band energies (5 atoms, 256 k-points, bands at 3 k-points): 14 s on 16 vCPUs (AMD EPYC).", "r²SCAN+SOC single point with band energies (5 atoms, 121 k-points, with a search for the band edges over many further k-points): 3 s on 16 vCPUs (AMD EPYC).", "Together these used 4.5 vCPU-minutes.", "Of these, the runs added for a study of the band edges with spin–orbit coupling (methods run: r²SCAN+SOC) used 48 vCPU-seconds.", "A calculation may also rest on runs that weren't added for it."]}}